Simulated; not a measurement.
{"material": "amorphous Si₂₈Te₇₂", "family": "selector and phase-change alloys", "design": {"base": "Te", "second": "Si", "second_percent": 28, "third": null, "third_percent": 0, "fourth": null, "fourth_percent": 0}, "nominal_atomic_percent": {"Si": 28.0, "Te": 72.0}, "method": "One cell of this glass, which learned potentials quenched from the melt and DFT then relaxed. One cell's values scatter about the glass's. The melts were cooled under a load, which was chosen to bring six trial glasses near their measured densities. So fast a quench leaves more disorder than a real glass has, and the composition may really crystallise or unmix. VASP then calculated the cells in r²SCAN+rVV10 at one k-point, without spin. A cell counts as relaxed if no force is over 0.15 eV/Å. A learned potential proposes how the ions follow a strain or a field, and directions in which it slides are pinned. That can leave one cell's modulus a fifth too high. The moduli are Voigt's averages, an upper bound. Neighbours are counted within 0.4 Å of the sum of their covalent radii but not across four-membered rings, and their means are over the atoms. The mean bond length averages each kind of bond's median. The formation energy is from the elements' crystals and molecules, whose runs had their own cutoff and k-meshes, with no correction. The electrons' responses are plain r²SCAN's. The spectrum is of independent electrons on a finer mesh, with the empty bands raised by HSE06's shift. Tauc's line is fitted where α is 100,000 to 400,000 per cm. The index is at 1550 nm, from that spectrum alone. The index leaves out the defects' absorption, below the Tauc gap or under 0.25 eV in r²SCAN. A nearly gapless cell's index can be a fifth from the others'.", "check_against_measurements": {"summary": "Against measurements on chalcogenide films and glasses, this method's mean error, and its root-mean-square error in a change, were: density 3% low and 4% (32 cases, and 1 with no value); Young's modulus 14% low and 20% (32 cases); index 7% high and 11% (18 cases); dielectric constant κ 4% high and 24% (8 cases, and 2 with no value); Tauc gap 22% low and 29% (27 cases). Over amorphous materials of all sorts, they were 1% high and 2% for 50 bond lengths, and 1% high and 13% for 53 coordination numbers. Between like materials the Tauc gap did no better than predicting no change. There were too few cases to judge dielectric constant κ. No formation energy or thermal conductivity was compared.", "properties": {"density": {"bar": "met", "least_change_taken_as_resolved": "10%"}, "Young's modulus": {"bar": "missed, with an error in a change of 20%, against a bar of 13% and 44% for predicting no change", "least_change_taken_as_resolved": "22%"}, "refractive index": {"bar": "missed, with an error in a change of 11%, against a bar of 3.5% and 22% for predicting no change", "least_change_taken_as_resolved": "13%"}, "mean bond length": {"bar": "missed, with an error in a change of 2.7% among films, against a bar of 2% and 22% for predicting no change", "least_change_taken_as_resolved": "4%"}, "mean coordination number": {"bar": "missed, with an error in a change of 13% (15% among films), against a bar of 10% and 69% for predicting no change", "least_change_taken_as_resolved": "17%"}}, "failed": {"Tauc gap, between like materials": "an error in a change of 29%, against a bar of 9% and 24% for predicting no change"}}, "atoms_in_the_cell": {"Si": 28, "Te": 72}, "density_g_per_cm3": 4.574, "youngs_modulus_gpa": 16.054, "mean_coordination": 2.56, "mean_bond_length_angstrom": 2.571, "formation_energy_ev_per_atom": 0.023, "bulk_modulus_gpa": 12.631, "shear_modulus_gpa": 6.231, "failures": [], "structure_from_the_learned_potential": {"cubic_cell_side_angstrom": 15.329, "positions_angstrom": {"Si": [[6.998, 10.625, 2.684], [3.664, 11.382, 10.67], [5.267, 4.756, 13.883], [6.197, 4.688, 6.328], [12.939, 12.607, 13.672], [6.851, 5.579, 0.137], [7.016, 11.5, 10.249], [12.336, 3.524, 12.528], [3.362, 12.968, 3.045], [11.882, 1.04, 9.604], [3.352, 14.81, 1.636], [11.932, 3.396, 6.783], [14.043, 2.023, 9.573], [13.429, 6.678, 13.888], [4.04, 10.94, 2.112], [5.254, 0.563, 14.072], [6.45, 13.674, 10.981], [1.037, 14.88, 4.522], [12.707, 14.955, 3.361], [7.388, 4.684, 3.053], [1.967, 6.632, 14.725], [12.116, 7.085, 7.299], [1.962, 7.467, 6.619], [14.415, 13.767, 10.342], [13.185, 5.153, 0.358], [9.866, 12.859, 2.149], [5.504, 2.287, 8.666], [3.965, 5.033, 6.882]], "Te": [[14.141, 0.397, 5.3], [10.66, 5.169, 8.065], [0.925, 12.582, 3.478], [4.645, 13.73, 5.079], [10.102, 14.865, 0.605], [6.47, 2.891, 4.589], [3.156, 2.8, 7.77], [6.318, 2.597, 12.872], [2.304, 5.489, 5.061], [14.693, 3.007, 11.773], [10.606, 8.983, 6.55], [2.406, 13.709, 14.92], [5.612, 6.252, 2.195], [0.448, 0.228, 9.202], [9.353, 8.543, 9.062], [13.628, 6.323, 5.364], [12.031, 3.611, 4.241], [13.453, 8.026, 9.211], [10.794, 1.242, 7.331], [5.138, 6.376, 11.975], [0.868, 7.112, 1.614], [13.674, 12.217, 0.701], [6.82, 14.005, 13.458], [4.001, 13.895, 10.553], [9.705, 11.005, 0.435], [4.077, 7.29, 8.064], [13.132, 10.395, 12.481], [11.746, 5.95, 12.14], [6.306, 11.319, 7.813], [11.369, 6.408, 1.638], [3.601, 10.822, 8.181], [9.466, 10.884, 10.513], [5.069, 9.647, 4.02], [11.973, 13.842, 9.703], [0.777, 7.227, 8.837], [2.8, 0.694, 13.505], [9.146, 5.913, 4.408], [0.039, 11.568, 9.507], [14.271, 9.821, 6.031], [3.77, 8.376, 14.445], [7.877, 12.734, 3.764], [8.154, 7.539, 14.535], [6.318, 0.171, 7.628], [15.19, 4.484, 1.668], [7.97, 0.007, 9.821], [14.576, 14.316, 12.774], [0.342, 6.855, 12.772], [1.587, 10.797, 11.879], [12.171, 2.953, 14.99], [5.571, 10.133, 11.748], [7.945, 6.381, 12.009], [2.093, 10.06, 0.76], [1.588, 9.5, 5.174], [5.586, 0.637, 1.228], [2.949, 4.257, 14.73], [7.21, 4.113, 8.565], [8.94, 9.062, 2.357], [11.696, 12.722, 3.938], [14.07, 14.913, 1.208], [2.418, 14.435, 6.602], [5.919, 11.22, 0.499], [12.407, 8.84, 14.774], [10.7, 1.202, 3.5], [2.018, 1.224, 2.897], [10.491, 13.395, 13.531], [7.067, 6.994, 5.849], [10.527, 2.153, 11.424], [12.744, 8.133, 3.42], [14.017, 12.355, 6.815], [8.355, 3.687, 0.952], [14.341, 3.57, 7.589], [4.192, 2.561, 10.76]]}}, "structure_relaxed_by_dft": {"cubic_cell_side_angstrom": 15.355, "positions_angstrom": {"Si": [[7.032, 10.697, 2.645], [3.694, 11.304, 10.564], [5.094, 4.819, 13.903], [6.318, 4.667, 6.324], [13.019, 12.626, 13.646], [6.721, 5.681, 0.072], [7.097, 11.47, 10.343], [12.35, 3.525, 12.602], [3.392, 13.0, 3.079], [11.892, 1.03, 9.645], [3.395, 14.858, 1.696], [11.877, 3.37, 6.806], [14.051, 2.024, 9.606], [13.412, 6.698, 13.987], [4.047, 10.965, 2.139], [5.235, 0.546, 14.098], [6.477, 13.639, 11.048], [1.026, 14.906, 4.548], [12.734, 15.003, 3.326], [7.503, 4.851, 3.002], [1.888, 6.658, 14.814], [12.195, 6.985, 7.459], [2.015, 7.463, 6.574], [14.487, 13.724, 10.276], [13.206, 5.185, 0.431], [9.864, 12.99, 2.046], [5.433, 2.25, 8.686], [4.047, 4.964, 6.761]], "Te": [[14.151, 0.447, 5.267], [10.547, 5.136, 8.014], [0.949, 12.595, 3.49], [4.614, 13.728, 5.162], [10.159, 14.988, 0.482], [6.946, 2.957, 4.596], [3.184, 2.755, 7.625], [6.2, 2.651, 12.885], [2.39, 5.523, 4.964], [14.682, 3.006, 11.812], [10.747, 8.973, 6.804], [2.4, 13.753, 15.02], [5.547, 6.236, 2.211], [0.438, 0.251, 9.187], [9.422, 8.482, 9.244], [13.674, 6.296, 5.456], [11.959, 3.612, 4.262], [13.616, 7.622, 9.431], [10.81, 1.167, 7.361], [4.895, 6.357, 11.94], [0.79, 7.184, 1.671], [13.788, 12.262, 0.646], [6.878, 14.07, 13.512], [4.028, 13.826, 10.571], [9.667, 11.159, 0.298], [4.162, 7.2, 7.995], [13.097, 10.374, 12.507], [11.644, 5.925, 12.348], [6.53, 11.34, 7.883], [11.438, 6.507, 1.721], [3.817, 10.745, 8.089], [9.526, 10.816, 10.719], [5.142, 9.7, 4.026], [11.998, 13.843, 9.787], [0.951, 7.095, 8.832], [2.792, 0.646, 13.524], [9.16, 6.316, 4.27], [0.047, 11.546, 9.356], [14.281, 9.77, 6.112], [3.698, 8.416, 14.553], [7.865, 12.87, 3.658], [7.931, 7.676, 14.443], [6.367, 0.172, 7.65], [15.209, 4.524, 1.752], [7.934, 0.005, 9.899], [14.822, 14.129, 12.712], [0.29, 6.868, 12.831], [1.566, 10.66, 11.659], [12.251, 2.953, 15.065], [5.56, 10.071, 11.732], [7.68, 6.425, 11.975], [2.065, 10.08, 0.842], [1.627, 9.541, 5.228], [5.587, 0.705, 1.224], [2.829, 4.261, 14.841], [7.117, 4.107, 8.662], [9.021, 9.207, 2.223], [11.679, 12.764, 3.865], [14.141, 14.939, 1.2], [2.356, 14.377, 6.639], [5.889, 11.246, 0.469], [12.344, 8.867, 14.828], [10.698, 1.219, 3.526], [2.077, 1.237, 2.976], [10.647, 13.633, 13.422], [7.037, 7.04, 5.88], [10.54, 2.183, 11.456], [12.818, 8.219, 3.623], [13.911, 12.379, 6.643], [8.342, 3.866, 0.819], [14.284, 3.569, 7.607], [4.192, 2.49, 10.83]]}}, "run_times": ["melt and quench on a learned NEP in LAMMPS, and an anneal on PET-MAD-S 1.6, 6 runs (100 atoms): 1,005 to 1,084 s each on 4 vCPUs (AMD EPYC).", "r²SCAN+rVV10 relaxation in VASP, 6 runs (100 atoms): 510 to 3,386 s each on 16 vCPUs (AMD EPYC, Intel Xeon).", "r²SCAN response to a field in VASP, 4 runs (100 atoms): 1,635 to 4,879 s each on 16 vCPUs (AMD EPYC).", "r²SCAN+rVV10 force constants in VASP, 4 runs (100 atoms): 566 to 1,253 s each on 16 vCPUs (AMD EPYC, Intel Xeon).", "r²SCAN+rVV10 elastic constants in VASP, 6 runs (100 atoms): 865 to 1,482 s each on 16 vCPUs (AMD EPYC).", "HSE06 levels in VASP, 4 runs (100 atoms): 156 to 208 s each on 16 vCPUs (AMD EPYC).", "r²SCAN optical spectrum in VASP, 4 runs (100 atoms): 378 to 2,152 s each on 16 vCPUs (AMD EPYC, Intel Xeon)."]}